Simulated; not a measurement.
{"material": "Nb₃Au on β-Ga₂O₃(001)", "family": "contacts to zinc oxide and gallium oxide", "design": {"semiconductor": "beta-Ga2O3", "face": "(001)", "contact": "Nb3Au"}, "name": "Nb₃Au on β-Ga₂O₃(001)", "semiconductor": "beta-Ga2O3", "semiconductor_face": "(001)", "contact": "Nb3Au", "contact_structure": "relaxed from COD 1510254", "contact_space_group": "Pm-3n", "spin": "none, so any magnetic order is left out", "terminating_element": null, "segregated_element": null, "method": "Periodic cells of alternating semiconductor and contact, each with two interfaces and its own orientation of the contact, which takes the strain. The learned potential PET-MAD chose each cell's endings and arrangement. The DFT code then relaxed all but the semiconductor's middle in r²SCAN (PAW, 480 eV). A barrier joins r²SCAN's Fermi level to the bulk's HSE06 band edges through the electrostatic potential in that middle. It and the interface energy are means of the cell's two interfaces. The interface energy is against the bulk semiconductor and the strained contact, whose strain energy is the learned potential's, at the chemical potentials given, which are in the middle of any range that is left free, and against the pure element for any added atoms. That with no reservoir has each cell at the potentials that favour it least, of those that the two crystals allow. A relaxation has settled once its forces are under 0.12 eV/Å and the next step promises under 0.03 eV, or once they are under 0.35 eV/Å and two steps have gained under 0.03 eV.", "check_against_measurements": {"summary": "This method failed its comparison with measurements on such contacts. Against published electron barriers of 28 contacts on ZnO and β-Ga₂O₃, it was 0.57 eV off (root mean square), and 0.28 eV too low on average. The difference between two contacts was 0.75 eV off, which is worse than the 0.25 eV of predicting none, as it makes barriers vary with the metal far more than measured ones do. Compounds and interface energies are unchecked. That comparison came before the search was made to favour stoichiometric faces, and a rerun of most of its cases was still worse than predicting none. The calculated gaps of ZnO and β-Ga₂O₃ are only 2.50 and 4.19 eV, against a measured 3.35 (as quoted in Allen's thesis, University of Canterbury, 2008) and 4.88 (as quoted by Mock et al., Physical Review B 96, 245205, 2017), so hole barriers are probably too low. So these values are this method's, and aren't known to be a real contact's.", "properties": {}}, "notes": ["every interface is clean and at 0 K; the search lets the outer 3 to 4 Å of each crystal mix, which for a reactive metal can take up most or all of the contact, as that may be only 11 Å thick", "the search is short and can miss the lowest arrangement, and the barriers have no image lowering or band bending", "the k-mesh is shifted to leave out the zone's centre, so states at a band's very edge aren't sampled; a negative barrier means that the Fermi level lies in the band, and its size is rough", "in choosing the cells, any more or less O than a stoichiometric face has was priced at whichever end of the semiconductor's range of chemical potentials favours it least"], "caution": "Some of these results are doubtful; see the notes after them.", "electron_barrier_eV": 0.05, "hole_barrier_eV": 4.13, "hse06_band_gap_eV": 4.19, "interface_energy_J_per_m2": -0.86, "interface_energy_with_no_reservoir_J_per_m2": 0.88, "values_are": "means over the cells", "cells_without_a_result": 0, "barrier_standard_error_eV": 0.27, "barrier_standard_error_is": "from the 0.27 eV by which such a contact's cells usually scatter", "chemical_potentials_against_the_elements_eV": {"Ga": -2.61, "O": -1.74, "Nb": -0.09, "Au": -0.26}, "cells": [{"contact_face": "(110)", "contact_strains_percent": [3.9, -6.8], "area_angstrom2": 74.5, "formula": "Au12Ga64Nb42O105", "electron_barrier_eV": 0.05, "hole_barrier_eV": 4.13, "interface_energy_J_per_m2": -0.86, "rough_electron_barriers_at_the_semiconductors_upper_and_lower_faces_from_the_field_in_its_middle_eV": [-0.21, 0.32], "k_mesh": [4, 4, 1], "largest_force_eV_per_angstrom": 0.09, "relaxation_settled": true, "thickest_mixed_layer_angstrom": 0.5, "contact_atoms": 54, "contact_atoms_over_3.6_angstrom_from_the_semiconductors": 25, "structure_from_the_learned_potential": {"lattice_angstrom": [[4.557, 6.128, 0.0], [-7.596, 6.128, 0.0], [0.289, -1.236, 36.555]], "species": ["Au", "Au", "Au", "Au", "Nb", "Nb", "Nb", "Nb", "Nb", "Nb", "Nb", "O", "O", "Nb", "Nb", "Nb", "Nb", "Nb", "O", "O", "O", "O", "O", "O", "Ga", "Ga", "O", "O", "Ga", "Ga", "O", "O", "Ga", "Ga", "Ga", "Ga", "O", "O", "O", "O", "O", "O", "O", "O", "Ga", "Ga", "Ga", "Ga", "O", "O", "O", "O", "Ga", "Ga", "Ga", "Ga", "O", "O", "O", "O", "O", "O", "O", "O", "Ga", "Ga", "Ga", "Ga", "O", "O", "O", "O", "Ga", "Ga", "Ga", "Ga", "O", "O", "O", "O", "O", "O", "O", "O", "Ga", "Ga", "Ga", "Ga", "O", "O", "O", "O", "Ga", "Ga", "Ga", "Ga", "O", "O", "O", "O", "O", "O", "O", "O", "Ga", "Ga", "Ga", "Ga", "O", "O", "O", "O", "Ga", "Ga", "Ga", "Ga", "O", "O", "O", "O", "O", "O", "O", "O", "Ga", "Ga", "Ga", "Ga", "O", "O", "O", "O", "Ga", "Ga", "Ga", "Ga", "O", "O", "O", "O", "O", "O", "O", "O", "Ga", "Ga", "Ga", "Ga", "O", "O", "O", "O", "Ga", "Ga", "Ga", "Ga", "O", "O", "O", "O", "O", "O", "O", "O", "Ga", "Ga", "Ga", "Ga", "O", "O", "Ga", "O", "Ga", "Ga", "O", "Ga", "O", "O", "O", "O", "O", "O", "O", "O", "Nb", "Nb", "O", "Nb", "Nb", "Nb", "Nb", "Au", "Au", "Nb", "Au", "Au", "Nb", "Nb", "Nb", "Nb", "Nb", "Nb", "Nb", "Nb", "Nb", "Nb", "Nb", "Au", "Au", "Au", "Au", "Nb", "Nb", "Nb", "Nb", "Nb", "Nb", "Nb", "Nb", "Nb", "Nb", "Nb", "Nb"], "cartesian_positions_angstrom": [[1.654, 7.043, -15.108], [-2.077, 10.186, -15.182], [1.143, 2.42, -15.166], [-2.457, 5.538, -15.016], [-5.061, 6.326, -14.317], [4.122, 6.301, -14.149], [0.401, 9.417, -14.051], [-1.34, 3.112, -13.688], [-4.185, 9.279, -13.47], [1.542, 4.664, -13.393], [-2.007, 7.862, -13.377], [-3.964, 7.249, -12.77], [-0.016, 7.947, -12.635], [-0.457, 5.844, -12.642], [0.729, 1.755, -12.335], [-1.73, 11.084, -12.344], [-3.351, 5.366, -12.28], [1.982, 7.324, -12.216], [-2.75, 9.401, -11.887], [-1.58, 4.286, -11.834], [-6.25, 6.393, -10.903], [2.979, 6.416, -10.699], [0.017, 6.184, -10.648], [-3.036, 6.239, -10.522], [1.686, 3.626, -10.507], [0.004, 9.663, -10.425], [0.092, 2.422, -10.198], [1.555, 8.504, -10.194], [-1.458, 3.429, -10.156], [-2.974, 9.27, -9.986], [-4.601, 8.472, -9.886], [-1.349, 8.476, -9.791], [-0.059, 0.488, -9.498], [-1.458, 6.591, -9.451], [1.499, 6.566, -9.409], [-4.553, 6.619, -9.404], [-3.032, 10.811, -8.931], [1.577, 4.669, -8.896], [-4.592, 4.724, -8.831], [-1.494, 4.674, -8.81], [-6.125, 6.763, -8.185], [3.05, 6.773, -8.124], [0.039, 6.728, -8.081], [-3.011, 6.769, -8.066], [-1.51, 10.96, -7.439], [3.041, 4.809, -7.446], [-3.055, 4.853, -7.418], [0.006, 4.818, -7.406], [-3.041, 2.924, -7.229], [-0.004, 2.907, -7.228], [-4.541, 9.037, -7.154], [-1.529, 9.066, -7.116], [-6.078, 8.085, -6.822], [-0.001, 8.104, -6.796], [-1.525, 1.971, -6.786], [-3.03, 8.077, -6.743], [-3.04, 11.315, -6.304], [-4.566, 5.214, -6.273], [1.531, 5.162, -6.293], [-1.519, 5.171, -6.278], [0.005, 7.611, -5.049], [-1.522, 1.484, -5.046], [-3.038, 7.583, -5.012], [-6.082, 7.618, -5.063], [-3.038, 10.878, -4.484], [-4.557, 4.751, -4.484], [1.519, 4.751, -4.484], [-1.519, 4.751, -4.484], [0.0, 3.757, -4.196], [-4.557, 9.885, -4.196], [-3.038, 3.757, -4.196], [-1.519, 9.885, -4.196], [0.0, 1.848, -3.866], [-4.557, 7.976, -3.866], [1.519, 7.976, -3.866], [-1.519, 7.976, -3.866], [-3.038, 12.213, -3.178], [-4.557, 6.085, -3.178], [1.519, 6.085, -3.178], [-1.519, 6.085, -3.178], [0.0, 8.141, -2.462], [-1.519, 2.013, -2.462], [-3.038, 8.141, -2.462], [-6.076, 8.141, -2.462], [0.0, 6.251, -1.775], [3.038, 6.251, -1.775], [-3.038, 6.251, -1.775], [-6.076, 6.251, -1.775], [0.0, 4.341, -1.445], [3.038, 4.341, -1.445], [-3.038, 4.341, -1.445], [-1.519, 10.469, -1.445], [0.0, 9.476, -1.156], [-1.519, 3.348, -1.156], [-3.038, 9.476, -1.156], [1.519, 3.348, -1.156], [0.0, 0.476, -0.616], [-4.557, 6.604, -0.616], [1.519, 6.604, -0.616], [-1.519, 6.604, -0.616], [0.0, 9.008, 0.616], [-1.519, 2.88, 0.616], [-3.038, 9.008, 0.616], [1.519, 2.88, 0.616], [0.0, 0.008, 1.156], [-4.557, 6.136, 1.156], [1.519, 6.136, 1.156], [-1.519, 6.136, 1.156], [0.0, 5.143, 1.445], [3.038, 5.143, 1.445], [-3.038, 5.143, 1.445], [-6.076, 5.143, 1.445], [0.0, 3.233, 1.775], [-4.557, 9.361, 1.775], [-3.038, 3.233, 1.775], [-1.519, 9.361, 1.775], [0.0, 1.343, 2.462], [-4.557, 7.471, 2.462], [1.519, 7.471, 2.462], [-1.519, 7.471, 2.462], [0.0, 9.527, 3.178], [-1.519, 3.399, 3.178], [-3.038, 9.527, 3.178], [1.519, 3.399, 3.178], [0.0, 7.636, 3.866], [-1.519, 1.509, 3.866], [-3.038, 7.636, 3.866], [-6.076, 7.636, 3.866], [0.0, 5.727, 4.196], [3.038, 5.727, 4.196], [-3.038, 5.727, 4.196], [-6.076, 5.727, 4.196], [-4.557, 4.734, 4.484], [-1.519, 4.734, 4.484], [-3.038, 10.861, 4.484], [1.519, 4.734, 4.484], [-0.005, 1.844, 5.097], [-4.561, 8.026, 5.036], [1.53, 7.993, 5.058], [-1.521, 8.03, 5.037], [-4.556, 4.248, 6.253], [-1.502, 4.251, 6.29], [-3.046, 10.459, 6.3], [1.505, 4.291, 6.296], [-4.543, 7.537, 6.77], [1.522, 7.518, 6.804], [-1.518, 7.557, 6.784], [-0.017, 1.377, 6.856], [-3.025, 6.534, 7.069], [-0.01, 6.546, 7.117], [-6.058, 6.568, 7.216], [3.018, 6.549, 7.302], [-3.038, 4.633, 7.366], [-1.505, 10.767, 7.391], [-0.011, 4.647, 7.43], [3.032, 4.625, 7.434], [-4.587, 8.873, 8.092], [-1.522, 8.904, 8.102], [-2.994, 2.738, 8.13], [-0.053, 2.684, 8.28], [-4.532, 4.805, 8.746], [1.45, 4.701, 8.884], [-1.51, 4.817, 8.908], [-3.06, 10.942, 8.944], [1.584, 2.806, 9.423], [0.036, 9.025, 9.426], [-1.567, 2.98, 9.565], [-2.951, 9.123, 9.589], [-3.118, 7.245, 9.647], [-0.02, 7.151, 9.733], [-4.606, 6.217, 9.916], [-6.2, 7.126, 10.0], [-1.598, 6.282, 10.046], [1.326, 5.996, 10.184], [2.886, 6.945, 10.408], [-3.082, 12.137, 10.395], [-4.599, 9.355, 10.708], [-1.357, 9.404, 10.73], [-3.07, 3.202, 10.755], [-0.437, 2.868, 11.203], [-4.421, 5.551, 11.598], [0.513, 5.311, 11.661], [-1.933, 6.412, 11.837], [-3.048, 11.297, 12.042], [-0.131, 9.869, 12.343], [-1.94, 2.011, 12.363], [0.615, 8.015, 12.693], [-4.357, 9.534, 12.679], [0.416, 3.693, 12.919], [-3.515, 6.671, 13.109], [-0.517, 6.369, 13.219], [-5.866, 7.619, 13.946], [-2.241, 4.235, 13.995], [-2.819, 11.593, 14.01], [-2.013, 8.935, 14.108], [2.131, 5.718, 14.214], [0.679, 8.113, 14.913], [-0.837, 2.022, 14.971], [-4.703, 5.064, 14.97], [1.793, 3.502, 15.915], [-2.02, 6.605, 15.754], [-4.003, 8.025, 16.008], [-0.123, 4.973, 15.876], [2.601, 6.608, 16.841], [-1.256, 9.683, 16.758], [-6.644, 6.544, 16.66], [-2.801, 3.528, 16.764], [-3.744, 10.4, 17.69], [0.086, 7.361, 17.675], [-0.34, 2.722, 17.803], [-4.104, 5.789, 17.754], [1.336, 5.012, 18.688], [-2.408, 8.082, 18.63], [-5.469, 8.083, 18.644], [-1.589, 5.079, 18.683], [-0.568, 0.392, 19.598], [-4.26, 3.532, 19.593], [-1.659, 11.163, 19.491], [2.166, 8.126, 19.674], [0.218, 3.522, 20.635], [-3.482, 6.647, 20.49], [-4.368, 9.576, 20.493], [-0.488, 6.612, 20.518]]}, "structure_relaxed_in_r2scan": {"lattice_angstrom": [[4.557, 6.128, 0.0], [-7.596, 6.128, 0.0], [0.289, -1.232, 36.585]], "species": ["Au", "Au", "Au", "Au", "Nb", "Nb", "Nb", "Nb", "Nb", "Nb", "Nb", "O", "O", "Nb", "Nb", "Nb", "Nb", "Nb", "O", "O", "O", "O", "O", "O", "Ga", "Ga", "O", "O", "Ga", "Ga", "O", "O", "Ga", "Ga", "Ga", "Ga", "O", "O", "O", "O", "O", "O", "O", "O", "Ga", "Ga", "Ga", "Ga", "O", "O", "O", "O", "Ga", "Ga", "Ga", "Ga", "O", "O", "O", "O", "O", "O", "O", "O", "Ga", "Ga", "Ga", "Ga", "O", "O", "O", "O", "Ga", "Ga", "Ga", "Ga", "O", "O", "O", "O", "O", "O", "O", "O", "Ga", "Ga", "Ga", "Ga", "O", "O", "O", "O", "Ga", "Ga", "Ga", "Ga", "O", "O", "O", "O", "O", "O", "O", "O", "Ga", "Ga", "Ga", "Ga", "O", "O", "O", "O", "Ga", "Ga", "Ga", "Ga", "O", "O", "O", "O", "O", "O", "O", "O", "Ga", "Ga", "Ga", "Ga", "O", "O", "O", "O", "Ga", "Ga", "Ga", "Ga", "O", "O", "O", "O", "O", "O", "O", "O", "Ga", "Ga", "Ga", "Ga", "O", "O", "O", "O", "Ga", "Ga", "Ga", "Ga", "O", "O", "O", "O", "O", "O", "O", "O", "Ga", "Ga", "Ga", "Ga", "O", "O", "Ga", "O", "Ga", "Ga", "O", "Ga", "O", "O", "O", "O", "O", "O", "O", "O", "Nb", "Nb", "O", "Nb", "Nb", "Nb", "Nb", "Au", "Au", "Nb", "Au", "Au", "Nb", "Nb", "Nb", "Nb", "Nb", "Nb", "Nb", "Nb", "Nb", "Nb", "Nb", "Au", "Au", "Au", "Au", "Nb", "Nb", "Nb", "Nb", "Nb", "Nb", "Nb", "Nb", "Nb", "Nb", "Nb", "Nb"], "cartesian_positions_angstrom": [[1.63, 6.917, -15.191], [-2.031, 10.17, -15.123], [1.16, 2.339, -15.145], [-2.402, 5.547, -15.058], [-5.002, 6.259, -14.326], [4.1, 6.266, -14.149], [0.511, 9.29, -14.116], [-1.354, 3.074, -13.676], [-4.154, 9.232, -13.399], [1.496, 4.605, -13.392], [-1.988, 7.846, -13.404], [-4.002, 7.242, -12.748], [0.061, 7.882, -12.671], [-0.488, 5.798, -12.659], [0.74, 1.638, -12.415], [-1.591, 11.037, -12.373], [-3.258, 5.378, -12.321], [1.98, 7.22, -12.23], [-2.696, 9.388, -11.862], [-1.563, 4.204, -11.791], [-6.188, 6.334, -10.822], [2.977, 6.448, -10.661], [0.004, 6.195, -10.633], [-3.056, 6.206, -10.491], [1.667, 3.638, -10.542], [-0.014, 9.659, -10.382], [0.104, 2.403, -10.184], [1.528, 8.515, -10.106], [-1.457, 3.385, -10.112], [-2.974, 9.286, -9.984], [-4.601, 8.498, -9.864], [-1.374, 8.47, -9.72], [-0.041, 0.5, -9.506], [-1.483, 6.587, -9.46], [1.479, 6.592, -9.402], [-4.605, 6.618, -9.47], [-3.045, 10.816, -8.887], [1.563, 4.689, -8.857], [-4.59, 4.726, -8.77], [-1.49, 4.667, -8.776], [-6.127, 6.773, -8.151], [3.052, 6.786, -8.098], [0.034, 6.742, -8.053], [-3.015, 6.772, -8.043], [-1.511, 10.983, -7.433], [3.037, 4.831, -7.46], [-3.059, 4.88, -7.424], [0.014, 4.834, -7.417], [-3.042, 2.949, -7.142], [-0.001, 2.925, -7.157], [-4.543, 9.063, -7.086], [-1.531, 9.094, -7.035], [-6.072, 8.093, -6.821], [-0.007, 8.114, -6.795], [-1.526, 1.978, -6.782], [-3.032, 8.082, -6.75], [-3.044, 11.333, -6.278], [-4.567, 5.242, -6.24], [1.532, 5.184, -6.266], [-1.514, 5.19, -6.254], [0.004, 7.626, -5.023], [-1.521, 1.499, -5.02], [-3.038, 7.605, -4.992], [-6.081, 7.635, -5.037], [-3.038, 10.878, -4.484], [-4.557, 4.751, -4.484], [1.519, 4.751, -4.484], [-1.519, 4.751, -4.484], [0.0, 3.757, -4.196], [-4.557, 9.885, -4.196], [-3.038, 3.757, -4.196], [-1.519, 9.885, -4.196], [0.0, 1.848, -3.866], [-4.557, 7.976, -3.866], [1.519, 7.976, -3.866], [-1.519, 7.976, -3.866], [-3.038, 12.213, -3.178], [-4.557, 6.085, -3.178], [1.519, 6.085, -3.178], [-1.519, 6.085, -3.178], [0.0, 8.141, -2.462], [-1.519, 2.013, -2.462], [-3.038, 8.141, -2.462], [-6.076, 8.141, -2.462], [0.0, 6.251, -1.775], [3.038, 6.251, -1.775], [-3.038, 6.251, -1.775], [-6.076, 6.251, -1.775], [0.0, 4.341, -1.445], [3.038, 4.341, -1.445], [-3.038, 4.341, -1.445], [-1.519, 10.469, -1.445], [0.0, 9.476, -1.156], [-1.519, 3.348, -1.156], [-3.038, 9.476, -1.156], [1.519, 3.348, -1.156], [0.0, 0.476, -0.616], [-4.557, 6.604, -0.616], [1.519, 6.604, -0.616], [-1.519, 6.604, -0.616], [0.0, 9.008, 0.616], [-1.519, 2.88, 0.616], [-3.038, 9.008, 0.616], [1.519, 2.88, 0.616], [0.0, 0.008, 1.156], [-4.557, 6.136, 1.156], [1.519, 6.136, 1.156], [-1.519, 6.136, 1.156], [0.0, 5.143, 1.445], [3.038, 5.143, 1.445], [-3.038, 5.143, 1.445], [-6.076, 5.143, 1.445], [0.0, 3.233, 1.775], [-4.557, 9.361, 1.775], [-3.038, 3.233, 1.775], [-1.519, 9.361, 1.775], [0.0, 1.343, 2.462], [-4.557, 7.471, 2.462], [1.519, 7.471, 2.462], [-1.519, 7.471, 2.462], [0.0, 9.527, 3.178], [-1.519, 3.399, 3.178], [-3.038, 9.527, 3.178], [1.519, 3.399, 3.178], [0.0, 7.636, 3.866], [-1.519, 1.509, 3.866], [-3.038, 7.636, 3.866], [-6.076, 7.636, 3.866], [0.0, 5.727, 4.196], [3.038, 5.727, 4.196], [-3.038, 5.727, 4.196], [-6.076, 5.727, 4.196], [-4.557, 4.734, 4.484], [-1.519, 4.734, 4.484], [-3.038, 10.861, 4.484], [1.519, 4.734, 4.484], [-0.006, 1.83, 5.069], [-4.563, 8.005, 5.011], [1.53, 7.976, 5.029], [-1.521, 8.012, 5.013], [-4.556, 4.239, 6.229], [-1.498, 4.243, 6.26], [-3.055, 10.432, 6.275], [1.505, 4.282, 6.269], [-4.553, 7.524, 6.772], [1.517, 7.508, 6.798], [-1.522, 7.554, 6.791], [-0.017, 1.366, 6.854], [-3.03, 6.521, 6.994], [-0.012, 6.527, 7.031], [-6.071, 6.532, 7.132], [3.018, 6.525, 7.237], [-3.037, 4.625, 7.361], [-1.515, 10.739, 7.399], [-0.005, 4.637, 7.422], [3.032, 4.59, 7.451], [-4.638, 8.851, 8.059], [-1.505, 8.901, 8.069], [-2.988, 2.741, 8.074], [-0.046, 2.682, 8.234], [-4.524, 4.81, 8.711], [1.451, 4.693, 8.848], [-1.508, 4.831, 8.848], [-3.064, 10.917, 8.904], [1.588, 2.795, 9.465], [0.045, 9.021, 9.444], [-1.543, 2.992, 9.518], [-2.927, 9.122, 9.681], [-3.086, 7.237, 9.577], [-0.008, 7.142, 9.636], [-4.574, 6.222, 9.892], [-6.193, 7.082, 9.946], [-1.562, 6.27, 10.062], [1.322, 5.991, 10.162], [2.882, 6.912, 10.389], [-3.085, 12.118, 10.386], [-4.587, 9.352, 10.696], [-1.331, 9.401, 10.705], [-3.028, 3.182, 10.664], [-0.37, 2.839, 11.074], [-4.366, 5.566, 11.566], [0.343, 5.303, 11.53], [-1.947, 6.545, 11.818], [-3.034, 11.247, 12.002], [-0.106, 9.928, 12.416], [-1.988, 2.06, 12.306], [0.567, 8.035, 12.619], [-4.333, 9.577, 12.754], [0.39, 3.679, 12.802], [-3.534, 6.658, 13.078], [-0.52, 6.375, 13.2], [-5.833, 7.649, 14.064], [-2.214, 4.253, 13.975], [-2.805, 11.603, 13.985], [-2.014, 8.933, 14.2], [2.104, 5.781, 14.125], [0.707, 8.115, 14.854], [-0.807, 2.011, 14.948], [-4.689, 5.075, 14.986], [1.918, 3.649, 15.816], [-2.002, 6.575, 15.748], [-3.947, 8.037, 16.114], [-0.134, 4.939, 15.91], [2.671, 6.55, 16.856], [-1.289, 9.72, 16.833], [-6.62, 6.481, 16.762], [-2.806, 3.477, 16.751], [-3.769, 10.304, 17.849], [0.137, 7.347, 17.574], [-0.298, 2.683, 17.736], [-4.06, 5.794, 17.778], [1.316, 5.023, 18.649], [-2.315, 8.018, 18.67], [-5.478, 8.097, 18.696], [-1.548, 5.027, 18.676], [-0.558, 0.359, 19.558], [-4.235, 3.513, 19.542], [-1.621, 11.154, 19.557], [2.203, 8.124, 19.72], [0.237, 3.433, 20.566], [-3.492, 6.629, 20.524], [-4.312, 9.48, 20.587], [-0.44, 6.671, 20.427]]}}], "notes_on_the_results": {"notes": ["in cell 1 one or more of the contact's atoms have at least four O neighbours, as in their oxide, which the mixed layer's thickness can miss; the barrier is that of this reacted interface", "in cell 1 the two interfaces together hold much more O than the semiconductor's formula gives, as the search could add and remove atoms; a real contact with less O to draw on could have another barrier", "at electron barriers under 0.31 eV the Fermi level is inside r²SCAN's own conduction band, whose electrons may hold the barrier up", "a negative interface energy may mean that the two crystals gain by reacting, or may come from where a free chemical potential was put in its range. The barrier is that of the arrangements found, and another search could give a different one", "the search could add or remove atoms at the chemical potentials given, as if from a reservoir, and the interface energy includes what that gained; had the two crystals been their only source, with pure elements left over, the same cells would give 0.88 J/m², or less if those elements reacted in turn", "the valence edge is the highest level on the k-mesh, without spin–orbit coupling, so the gap and the hole barrier may be a little over this method's converged values"]}, "run_times": ["structure search with the learned potential PET-MAD (223 atoms): 1,224 s on 16 vCPUs (AMD EPYC).", "r²SCAN relaxation (223 atoms): 885 s on 16 vCPUs (Intel Xeon).", "r²SCAN single point (223 atoms): 952 s on 60 vCPUs (Intel Xeon)."]}